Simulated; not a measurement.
{"series": "On LaF₃(0001), a reagent hands one Cl to one La atom that has 2 already, and leaves with one of the surface's halogen atoms", "what_changes": "the reagent", "about": "These values are gathered from the members' own records, and the series may have further members that aren't given here. A pair of members is compared in the methods that have both. The methods disagree on it if two put it in opposite orders, each by more than any stated margin, and it's otherwise too close to tell if one is within that margin. Signs are counted likewise. A percentage is null where the mean size is within the margin. Agreement between methods doesn't show that they're right.", "quantities": [{"quantity": "the barrier from the lowest earlier minimum on the surface to the saddle, in eV", "methods_and_checks": ["A model of a step in thermal atomic layer etching. Materials and reagents are varied systematically, so this pair needn't be a known or workable etch. A star marks what is bound to the surface. Each gas is the one written molecule, though some would condense or form dimers, as those of Al and Ga do strongly. Plane-wave PAW DFT on slabs in the DFT code, with no zero-point terms. A learned potential proposed the structures, r²SCAN+rVV10 converged them, and any other method is a single point on those. This sort missed our check against the temperatures at which chlorosilanes begin to exchange Cl for F on fluoride powders, which tests only an order. Over 14 cases, the path's highest point over the free reagent in r²SCAN+rVV10 put 16 of 22 like pairs (73%) in the measured order, where the mark was 75% and chance gives 50%. No other reagent or sort of surface was tested. Si(CH₃)₄, which doesn't react, lay above SiCl₄ on 5 of the 5 fluorides that have both values, where the mark was 5 of 6. No single step's measured barrier was found. RPBE has no dispersion term, so can put a state that dispersion binds, as it does a large adsorbed molecule, far too high. The methods' agreement is therefore also counted without it. A search with twice the effort and another seed led DFT to a highest saddle or a product over 0.1 eV lower in 8 of 28 repeated cases (by up to 1.19 eV), and to another sort of outcome in 3. On bare oxides alone, it found a lower one in 4 of 7. "], "members": [{"member": "AlCl(CH₃)₂", "note": "F* + AlCl(CH₃)₂ → Cl* + AlF(CH₃)₂. Al goes to a bridging F of the same La atom. The Al–F bond is already made at the path's start, and its forming may have a barrier. In r²SCAN+rVV10 this path's own products lie 0.9 eV above the saddle. In r²SCAN+rVV10 another proposed path, which the kept run didn't follow, has a saddle 0.2 eV lower. The forms with several ligands are from one search alone. Its own record lists a doubt. Its saddle is very loose, or another motion's.", "r²SCAN+rVV10": 0.61, "HSE06-D3(BJ)": 0.62, "rev-vdW-DF2": 0.54, "RPBE": 0.5, "ωB97M-V": 0.55}, {"member": "BCl₃", "note": "F* + BCl₃ → Cl* + BFCl₂. B goes to a bridging F of the same La atom. The B–F bond forms before the path's start. Any barrier on the way into that adduct is unknown. In r²SCAN+rVV10 this path's own products lie 0.2 eV above the saddle. The forms with several ligands are from one search alone. Its own record lists a doubt. Its saddle is very loose, or another motion's.", "r²SCAN+rVV10": 0.28, "HSE06-D3(BJ)": 0.26, "rev-vdW-DF2": 0.26, "RPBE": 0.17, "ωB97M-V": 0.31}, {"member": "SiCl₄", "note": "F* + SiCl₄ → Cl* + SiFCl₃. Si goes to a bridging F of the same La atom. The Si–F bond forms before the path's start. A rough scan in DFT found no higher saddle on the way into that adduct. No path was converged up to one of its minima, so a higher saddle may lie there. The forms with several ligands are from one search alone. Its own record lists a doubt.", "r²SCAN+rVV10": 0.63, "HSE06-D3(BJ)": 0.59, "rev-vdW-DF2": 0.7, "RPBE": 0.99, "ωB97M-V": 0.61}, {"member": "TiCl₄", "note": "F* + TiCl₄ → Cl* + TiFCl₃. Ti goes to a bridging F of the same La atom. The Ti–F bond is already made at the path's start, and its forming may have a barrier. In r²SCAN+rVV10 this path's own products lie 0.7 eV above the saddle. The forms with several ligands are from one search alone. Its own record lists a doubt.", "r²SCAN+rVV10": 0.32, "HSE06-D3(BJ)": 0.26, "rev-vdW-DF2": 0.23, "RPBE": -0.15, "ωB97M-V": 0.26}], "agreement": {"margin": 0.03, "all methods but RPBE": {"on_each_member's_sign": {"agree": 4, "disagree": 0}, "on_each_pair's_order": {"agree": 4, "disagree": 1, "too_close_to_tell": 1}}, "all methods": {"on_each_member's_sign": {"agree": 3, "disagree": 1}, "on_each_pair's_order": {"agree": 4, "disagree": 1, "too_close_to_tell": 1}}, "HSE06-D3(BJ) against r²SCAN+rVV10": {"on_each_member's_sign": {"agree": 4, "disagree": 0}, "on_each_pair's_order": {"agree": 4, "disagree": 0, "too_close_to_tell": 2}, "mean_difference": -0.0275, "mean_absolute_difference_as_percent_of_the_mean_size": 7.1, "mean_absolute_difference_in_changes_between_members_as_percent_of_their_mean_size": 17.2}, "rev-vdW-DF2 against r²SCAN+rVV10": {"on_each_member's_sign": {"agree": 4, "disagree": 0}, "on_each_pair's_order": {"agree": 4, "disagree": 0, "too_close_to_tell": 2}, "mean_difference": -0.0275, "mean_absolute_difference_as_percent_of_the_mean_size": 13.6, "mean_absolute_difference_in_changes_between_members_as_percent_of_their_mean_size": 39.6}, "ωB97M-V against r²SCAN+rVV10": {"on_each_member's_sign": {"agree": 4, "disagree": 0}, "on_each_pair's_order": {"agree": 4, "disagree": 1, "too_close_to_tell": 1}, "mean_difference": -0.0275, "mean_absolute_difference_as_percent_of_the_mean_size": 9.2, "mean_absolute_difference_in_changes_between_members_as_percent_of_their_mean_size": 23.1}, "RPBE against r²SCAN+rVV10": {"on_each_member's_sign": {"agree": 3, "disagree": 1}, "on_each_pair's_order": {"agree": 4, "disagree": 1, "too_close_to_tell": 1}, "mean_difference": -0.0825, "mean_absolute_difference_as_percent_of_the_mean_size": 57.1, "mean_absolute_difference_in_changes_between_members_as_percent_of_their_mean_size": 185.8}}}, {"quantity": "the largest rise on the whole way from the reactants to the products, any desorption included, in eV", "methods_and_checks": ["A model of a step in thermal atomic layer etching. Materials and reagents are varied systematically, so this pair needn't be a known or workable etch. A star marks what is bound to the surface. Each gas is the one written molecule, though some would condense or form dimers, as those of Al and Ga do strongly. Plane-wave PAW DFT on slabs in the DFT code, with no zero-point terms. A learned potential proposed the structures, r²SCAN+rVV10 converged them, and any other method is a single point on those. This sort missed our check against the temperatures at which chlorosilanes begin to exchange Cl for F on fluoride powders, which tests only an order. Over 14 cases, the path's highest point over the free reagent in r²SCAN+rVV10 put 16 of 22 like pairs (73%) in the measured order, where the mark was 75% and chance gives 50%. No other reagent or sort of surface was tested. Si(CH₃)₄, which doesn't react, lay above SiCl₄ on 5 of the 5 fluorides that have both values, where the mark was 5 of 6. No single step's measured barrier was found. RPBE has no dispersion term, so can put a state that dispersion binds, as it does a large adsorbed molecule, far too high. The methods' agreement is therefore also counted without it. A search with twice the effort and another seed led DFT to a highest saddle or a product over 0.1 eV lower in 8 of 28 repeated cases (by up to 1.19 eV), and to another sort of outcome in 3. On bare oxides alone, it found a lower one in 4 of 7. "], "members": [{"member": "AlCl(CH₃)₂", "note": "F* + AlCl(CH₃)₂ → Cl* + AlF(CH₃)₂. Al goes to a bridging F of the same La atom. The Al–F bond is already made at the path's start, and its forming may have a barrier. In r²SCAN+rVV10 this path's own products lie 0.9 eV above the saddle. In r²SCAN+rVV10 another proposed path, which the kept run didn't follow, has a saddle 0.2 eV lower. The forms with several ligands are from one search alone. In r²SCAN+rVV10 it is the leaving molecule's desorption (with any later settling of the surface), after the exchange, from the most strongly bound state that a separate search found, into which no path was calculated. Along the path alone it's 2.00 eV. Its own record lists a doubt.", "r²SCAN+rVV10": 2.12, "HSE06-D3(BJ)": 2.14, "rev-vdW-DF2": 1.81, "RPBE": 0.91, "ωB97M-V": 2.09}, {"member": "BCl₃", "note": "F* + BCl₃ → Cl* + BFCl₂. B goes to a bridging F of the same La atom. The B–F bond forms before the path's start. Any barrier on the way into that adduct is unknown. In r²SCAN+rVV10 this path's own products lie 0.2 eV above the saddle. The forms with several ligands are from one search alone. In r²SCAN+rVV10 it is the leaving molecule's desorption (with any later settling of the surface), after the exchange, from the most strongly bound state that a separate search found, into which no path was calculated. Along the path alone it's 0.51 eV. Its own record lists a doubt.", "r²SCAN+rVV10": 1.22, "HSE06-D3(BJ)": 1.25, "rev-vdW-DF2": 0.97, "RPBE": 0.17, "ωB97M-V": 1.25}, {"member": "SiCl₄", "note": "No reliable value was found."}, {"member": "TiCl₄", "note": "F* + TiCl₄ → Cl* + TiFCl₃. Ti goes to a bridging F of the same La atom. The Ti–F bond is already made at the path's start, and its forming may have a barrier. In r²SCAN+rVV10 this path's own products lie 0.7 eV above the saddle. The forms with several ligands are from one search alone. Its own record lists a doubt.", "r²SCAN+rVV10": 1.38, "HSE06-D3(BJ)": 1.48, "rev-vdW-DF2": 1.06, "RPBE": 0.29, "ωB97M-V": 1.4}], "agreement": {"margin": 0.03, "all methods but RPBE": {"on_each_member's_sign": {"agree": 3, "disagree": 0}, "on_each_pair's_order": {"agree": 3, "disagree": 0}}, "all methods": {"on_each_member's_sign": {"agree": 3, "disagree": 0}, "on_each_pair's_order": {"agree": 3, "disagree": 0}}, "HSE06-D3(BJ) against r²SCAN+rVV10": {"on_each_member's_sign": {"agree": 3, "disagree": 0}, "on_each_pair's_order": {"agree": 3, "disagree": 0}, "mean_difference": 0.05, "mean_absolute_difference_as_percent_of_the_mean_size": 3.2, "mean_absolute_difference_in_changes_between_members_as_percent_of_their_mean_size": 8.9}, "rev-vdW-DF2 against r²SCAN+rVV10": {"on_each_member's_sign": {"agree": 3, "disagree": 0}, "on_each_pair's_order": {"agree": 3, "disagree": 0}, "mean_difference": -0.293, "mean_absolute_difference_as_percent_of_the_mean_size": 18.6, "mean_absolute_difference_in_changes_between_members_as_percent_of_their_mean_size": 7.8}, "ωB97M-V against r²SCAN+rVV10": {"on_each_member's_sign": {"agree": 3, "disagree": 0}, "on_each_pair's_order": {"agree": 3, "disagree": 0}, "mean_difference": 0.00667, "mean_absolute_difference_as_percent_of_the_mean_size": 1.7, "mean_absolute_difference_in_changes_between_members_as_percent_of_their_mean_size": 6.7}, "RPBE against r²SCAN+rVV10": {"on_each_member's_sign": {"agree": 3, "disagree": 0}, "on_each_pair's_order": {"agree": 3, "disagree": 0}, "mean_difference": -1.12, "mean_absolute_difference_as_percent_of_the_mean_size": 71.0, "mean_absolute_difference_in_changes_between_members_as_percent_of_their_mean_size": 17.8}}}, {"quantity": "the saddle's energy from the gas, in eV", "methods_and_checks": ["A model of a step in thermal atomic layer etching. Materials and reagents are varied systematically, so this pair needn't be a known or workable etch. A star marks what is bound to the surface. Each gas is the one written molecule, though some would condense or form dimers, as those of Al and Ga do strongly. Plane-wave PAW DFT on slabs in the DFT code, with no zero-point terms. A learned potential proposed the structures, r²SCAN+rVV10 converged them, and any other method is a single point on those. This sort missed our check against the temperatures at which chlorosilanes begin to exchange Cl for F on fluoride powders, which tests only an order. Over 14 cases, the path's highest point over the free reagent in r²SCAN+rVV10 put 16 of 22 like pairs (73%) in the measured order, where the mark was 75% and chance gives 50%. No other reagent or sort of surface was tested. Si(CH₃)₄, which doesn't react, lay above SiCl₄ on 5 of the 5 fluorides that have both values, where the mark was 5 of 6. No single step's measured barrier was found. RPBE has no dispersion term, so can put a state that dispersion binds, as it does a large adsorbed molecule, far too high. The methods' agreement is therefore also counted without it. A search with twice the effort and another seed led DFT to a highest saddle or a product over 0.1 eV lower in 8 of 28 repeated cases (by up to 1.19 eV), and to another sort of outcome in 3. On bare oxides alone, it found a lower one in 4 of 7. "], "members": [{"member": "AlCl(CH₃)₂", "note": "F* + AlCl(CH₃)₂ → Cl* + AlF(CH₃)₂. Al goes to a bridging F of the same La atom. The Al–F bond is already made at the path's start, and its forming may have a barrier. In r²SCAN+rVV10 this path's own products lie 0.9 eV above the saddle. In r²SCAN+rVV10 another proposed path, which the kept run didn't follow, has a saddle 0.2 eV lower. The forms with several ligands are from one search alone. Its own record lists a doubt. Its saddle is very loose, or another motion's.", "r²SCAN+rVV10": -1.28, "HSE06-D3(BJ)": -1.34, "rev-vdW-DF2": -1.05, "RPBE": -0.03, "ωB97M-V": -1.33}, {"member": "BCl₃", "note": "F* + BCl₃ → Cl* + BFCl₂. B goes to a bridging F of the same La atom. The B–F bond forms before the path's start. Any barrier on the way into that adduct is unknown. In r²SCAN+rVV10 this path's own products lie 0.2 eV above the saddle. The forms with several ligands are from one search alone. Its own record lists a doubt. Its saddle is very loose, or another motion's.", "r²SCAN+rVV10": -0.95, "HSE06-D3(BJ)": -1.08, "rev-vdW-DF2": -0.75, "RPBE": 0.14, "ωB97M-V": -1.02}, {"member": "SiCl₄", "note": "F* + SiCl₄ → Cl* + SiFCl₃. Si goes to a bridging F of the same La atom. The Si–F bond forms before the path's start. A rough scan in DFT found no higher saddle on the way into that adduct. No path was converged up to one of its minima, so a higher saddle may lie there. The forms with several ligands are from one search alone. Its own record lists a doubt.", "r²SCAN+rVV10": -0.02, "HSE06-D3(BJ)": -0.17, "rev-vdW-DF2": 0.19, "RPBE": 1.39, "ωB97M-V": -0.07}, {"member": "TiCl₄", "note": "F* + TiCl₄ → Cl* + TiFCl₃. Ti goes to a bridging F of the same La atom. The Ti–F bond is already made at the path's start, and its forming may have a barrier. In r²SCAN+rVV10 this path's own products lie 0.7 eV above the saddle. The forms with several ligands are from one search alone. Its own record lists a doubt.", "r²SCAN+rVV10": -0.94, "HSE06-D3(BJ)": -1.15, "rev-vdW-DF2": -0.72, "RPBE": 0.14, "ωB97M-V": -1.04}], "agreement": {"margin": 0.03, "all methods but RPBE": {"on_each_member's_sign": {"agree": 3, "disagree": 1}, "on_each_pair's_order": {"agree": 5, "disagree": 0, "too_close_to_tell": 1}}, "all methods": {"on_each_member's_sign": {"agree": 0, "disagree": 3, "too_close_to_tell": 1}, "on_each_pair's_order": {"agree": 5, "disagree": 0, "too_close_to_tell": 1}}, "HSE06-D3(BJ) against r²SCAN+rVV10": {"on_each_member's_sign": {"agree": 3, "disagree": 0, "too_close_to_tell": 1}, "on_each_pair's_order": {"agree": 5, "disagree": 0, "too_close_to_tell": 1}, "mean_difference": -0.138, "mean_absolute_difference_as_percent_of_the_mean_size": 17.2, "mean_absolute_difference_in_changes_between_members_as_percent_of_their_mean_size": 12.4}, "rev-vdW-DF2 against r²SCAN+rVV10": {"on_each_member's_sign": {"agree": 3, "disagree": 0, "too_close_to_tell": 1}, "on_each_pair's_order": {"agree": 5, "disagree": 0, "too_close_to_tell": 1}, "mean_difference": 0.215, "mean_absolute_difference_as_percent_of_the_mean_size": 27.0, "mean_absolute_difference_in_changes_between_members_as_percent_of_their_mean_size": 2.6}, "ωB97M-V against r²SCAN+rVV10": {"on_each_member's_sign": {"agree": 3, "disagree": 0, "too_close_to_tell": 1}, "on_each_pair's_order": {"agree": 5, "disagree": 0, "too_close_to_tell": 1}, "mean_difference": -0.0675, "mean_absolute_difference_as_percent_of_the_mean_size": 8.5, "mean_absolute_difference_in_changes_between_members_as_percent_of_their_mean_size": 4.5}, "RPBE against r²SCAN+rVV10": {"on_each_member's_sign": {"agree": 0, "disagree": 2, "too_close_to_tell": 2}, "on_each_pair's_order": {"agree": 5, "disagree": 0, "too_close_to_tell": 1}, "mean_difference": 1.21, "mean_absolute_difference_as_percent_of_the_mean_size": 151.4, "mean_absolute_difference_in_changes_between_members_as_percent_of_their_mean_size": 30.3}}}, {"quantity": "the adsorption energy, in eV", "methods_and_checks": ["A model of a step in thermal atomic layer etching. Materials and reagents are varied systematically, so this pair needn't be a known or workable etch. A star marks what is bound to the surface. Each gas is the one written molecule, though some would condense or form dimers, as those of Al and Ga do strongly. Plane-wave PAW DFT on slabs in the DFT code, with no zero-point terms. A learned potential proposed the structures, r²SCAN+rVV10 converged them, and any other method is a single point on those. This sort missed our check against the temperatures at which chlorosilanes begin to exchange Cl for F on fluoride powders, which tests only an order. Over 14 cases, the path's highest point over the free reagent in r²SCAN+rVV10 put 16 of 22 like pairs (73%) in the measured order, where the mark was 75% and chance gives 50%. No other reagent or sort of surface was tested. Si(CH₃)₄, which doesn't react, lay above SiCl₄ on 5 of the 5 fluorides that have both values, where the mark was 5 of 6. No single step's measured barrier was found. RPBE has no dispersion term, so can put a state that dispersion binds, as it does a large adsorbed molecule, far too high. The methods' agreement is therefore also counted without it. A search with twice the effort and another seed led DFT to a highest saddle or a product over 0.1 eV lower in 8 of 28 repeated cases (by up to 1.19 eV), and to another sort of outcome in 3. On bare oxides alone, it found a lower one in 4 of 7. "], "members": [{"member": "AlCl(CH₃)₂", "note": "F* + AlCl(CH₃)₂ → Cl* + AlF(CH₃)₂. The gas is bound as an adduct, by its Al to the surface's F. The forms with several ligands are from one search alone. Its own record lists a doubt.", "r²SCAN+rVV10": -1.89, "HSE06-D3(BJ)": -1.97, "rev-vdW-DF2": -1.58, "RPBE": -0.53, "ωB97M-V": -1.89}, {"member": "BCl₃", "note": "F* + BCl₃ → Cl* + BFCl₂. The gas is bound as an adduct, by its B to the surface's F. The forms with several ligands are from one search alone. Its own record lists a doubt.", "r²SCAN+rVV10": -1.23, "HSE06-D3(BJ)": -1.35, "rev-vdW-DF2": -1.0, "RPBE": -0.04, "ωB97M-V": -1.32}, {"member": "SiCl₄", "note": "F* + SiCl₄ → Cl* + SiFCl₃. The forms with several ligands are from one search alone. Its own record lists a doubt.", "r²SCAN+rVV10": -0.65, "HSE06-D3(BJ)": -0.76, "rev-vdW-DF2": -0.51, "RPBE": 0.4, "ωB97M-V": -0.68}, {"member": "TiCl₄", "note": "F* + TiCl₄ → Cl* + TiFCl₃. The gas is bound as an adduct, by its Ti to the surface's F. The forms with several ligands are from one search alone. Its own record lists a doubt.", "r²SCAN+rVV10": -1.26, "HSE06-D3(BJ)": -1.41, "rev-vdW-DF2": -0.95, "RPBE": 0.29, "ωB97M-V": -1.3}], "agreement": {"margin": 0.03, "all methods but RPBE": {"on_each_member's_sign": {"agree": 4, "disagree": 0}, "on_each_pair's_order": {"agree": 5, "disagree": 1}}, "all methods": {"on_each_member's_sign": {"agree": 2, "disagree": 2}, "on_each_pair's_order": {"agree": 5, "disagree": 1}}, "HSE06-D3(BJ) against r²SCAN+rVV10": {"on_each_member's_sign": {"agree": 4, "disagree": 0}, "on_each_pair's_order": {"agree": 5, "disagree": 0, "too_close_to_tell": 1}, "mean_difference": -0.115, "mean_absolute_difference_as_percent_of_the_mean_size": 9.1, "mean_absolute_difference_in_changes_between_members_as_percent_of_their_mean_size": 5.9}, "rev-vdW-DF2 against r²SCAN+rVV10": {"on_each_member's_sign": {"agree": 4, "disagree": 0}, "on_each_pair's_order": {"agree": 5, "disagree": 0, "too_close_to_tell": 1}, "mean_difference": 0.247, "mean_absolute_difference_as_percent_of_the_mean_size": 19.7, "mean_absolute_difference_in_changes_between_members_as_percent_of_their_mean_size": 15.7}, "ωB97M-V against r²SCAN+rVV10": {"on_each_member's_sign": {"agree": 4, "disagree": 0}, "on_each_pair's_order": {"agree": 5, "disagree": 0, "too_close_to_tell": 1}, "mean_difference": -0.04, "mean_absolute_difference_as_percent_of_the_mean_size": 3.2, "mean_absolute_difference_in_changes_between_members_as_percent_of_their_mean_size": 7.5}, "RPBE against r²SCAN+rVV10": {"on_each_member's_sign": {"agree": 2, "disagree": 2}, "on_each_pair's_order": {"agree": 5, "disagree": 0, "too_close_to_tell": 1}, "mean_difference": 1.29, "mean_absolute_difference_as_percent_of_the_mean_size": 102.4, "mean_absolute_difference_in_changes_between_members_as_percent_of_their_mean_size": 44.5}}}, {"quantity": "the reaction energy, in eV", "methods_and_checks": ["A model of a step in thermal atomic layer etching. Materials and reagents are varied systematically, so this pair needn't be a known or workable etch. A star marks what is bound to the surface. Each gas is the one written molecule, though some would condense or form dimers, as those of Al and Ga do strongly. Plane-wave PAW DFT on slabs in the DFT code, with no zero-point terms. A learned potential proposed the structures, r²SCAN+rVV10 converged them, and any other method is a single point on those. This sort missed our check against the temperatures at which chlorosilanes begin to exchange Cl for F on fluoride powders, which tests only an order. Over 14 cases, the path's highest point over the free reagent in r²SCAN+rVV10 put 16 of 22 like pairs (73%) in the measured order, where the mark was 75% and chance gives 50%. No other reagent or sort of surface was tested. Si(CH₃)₄, which doesn't react, lay above SiCl₄ on 5 of the 5 fluorides that have both values, where the mark was 5 of 6. No single step's measured barrier was found. RPBE has no dispersion term, so can put a state that dispersion binds, as it does a large adsorbed molecule, far too high. The methods' agreement is therefore also counted without it. A search with twice the effort and another seed led DFT to a highest saddle or a product over 0.1 eV lower in 8 of 28 repeated cases (by up to 1.19 eV), and to another sort of outcome in 3. On bare oxides alone, it found a lower one in 4 of 7. "], "members": [{"member": "AlCl(CH₃)₂", "note": "F* + AlCl(CH₃)₂ → Cl* + AlF(CH₃)₂. The forms with several ligands are from one search alone. Its own record lists a doubt.", "r²SCAN+rVV10": -0.33, "HSE06-D3(BJ)": -0.41, "rev-vdW-DF2": -0.31, "RPBE": -0.11, "ωB97M-V": -0.4}, {"member": "BCl₃", "note": "F* + BCl₃ → Cl* + BFCl₂. The forms with several ligands are from one search alone. Its own record lists a doubt.", "r²SCAN+rVV10": -0.72, "HSE06-D3(BJ)": -0.81, "rev-vdW-DF2": -0.62, "RPBE": -0.43, "ωB97M-V": -0.79}, {"member": "SiCl₄", "note": "F* + SiCl₄ → Cl* + SiFCl₃. The forms with several ligands are from one search alone. The surface after is in the lowest form that was found with the ligand on that atom, and not the path's own. Its own record lists a doubt.", "r²SCAN+rVV10": -0.66, "rev-vdW-DF2": -0.55, "RPBE": -0.36, "HSE06-D3(BJ)": -0.7, "ωB97M-V": -0.7}, {"member": "TiCl₄", "note": "F* + TiCl₄ → Cl* + TiFCl₃. The forms with several ligands are from one search alone. The surface after is in the lowest form that was found with the ligand on that atom, and not the path's own. Its own record lists a doubt.", "r²SCAN+rVV10": -0.33, "rev-vdW-DF2": -0.28, "RPBE": -0.15, "HSE06-D3(BJ)": -0.41, "ωB97M-V": -0.42}], "agreement": {"margin": 0.03, "all methods but RPBE": {"on_each_member's_sign": {"agree": 4, "disagree": 0}, "on_each_pair's_order": {"agree": 5, "disagree": 0, "too_close_to_tell": 1}}, "all methods": {"on_each_member's_sign": {"agree": 4, "disagree": 0}, "on_each_pair's_order": {"agree": 5, "disagree": 0, "too_close_to_tell": 1}}, "HSE06-D3(BJ) against r²SCAN+rVV10": {"on_each_member's_sign": {"agree": 4, "disagree": 0}, "on_each_pair's_order": {"agree": 5, "disagree": 0, "too_close_to_tell": 1}, "mean_difference": -0.0725, "mean_absolute_difference_as_percent_of_the_mean_size": 14.2, "mean_absolute_difference_in_changes_between_members_as_percent_of_their_mean_size": 10.0}, "rev-vdW-DF2 against r²SCAN+rVV10": {"on_each_member's_sign": {"agree": 4, "disagree": 0}, "on_each_pair's_order": {"agree": 5, "disagree": 0, "too_close_to_tell": 1}, "mean_difference": 0.07, "mean_absolute_difference_as_percent_of_the_mean_size": 13.7, "mean_absolute_difference_in_changes_between_members_as_percent_of_their_mean_size": 21.3}, "ωB97M-V against r²SCAN+rVV10": {"on_each_member's_sign": {"agree": 4, "disagree": 0}, "on_each_pair's_order": {"agree": 5, "disagree": 0, "too_close_to_tell": 1}, "mean_difference": -0.0675, "mean_absolute_difference_as_percent_of_the_mean_size": 13.2, "mean_absolute_difference_in_changes_between_members_as_percent_of_their_mean_size": 10.0}, "RPBE against r²SCAN+rVV10": {"on_each_member's_sign": {"agree": 4, "disagree": 0}, "on_each_pair's_order": {"agree": 5, "disagree": 0, "too_close_to_tell": 1}, "mean_difference": 0.248, "mean_absolute_difference_as_percent_of_the_mean_size": 48.5, "mean_absolute_difference_in_changes_between_members_as_percent_of_their_mean_size": 28.7}}}]}